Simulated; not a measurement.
{"material": "amorphous SiO₂/largely crystalline HfO₂ with an oxide layer of 75% Mo and 25% Tc", "family": "dipole layers between amorphous silica and largely crystalline hafnia", "design": {"dopant": "Tc", "codopant": "Mo", "share": 75}, "added_cations_1e14_per_cm2": {"Mo": 5.44, "Tc": 1.81}, "method": "Learned potentials made this structure. NEP89 quenched the two films, and PET-MAD relaxed them, and then, with every mass set to 25 u, melted the middle of the stack at 5000 K, held it at 3200 K for 4.5 ps, cooled it to 1400 K in 9 ps and then to 100 K, and relaxed it. r²SCAN at 500 eV (PAW, Γ point, dipole correction) then relaxed it for up to 12 steps, towards 0.12 eV/Å. Atoms tagged 0 stayed where the potentials put them, and those tagged 2 moved as one body. The undoped stacks' and crystalline oxides' values were calculated beforehand in the DFT code, with the same PAW files. A threshold shift is the vacuum step of a blank, which is the same stack with a layer of HfO₂, less this stack's. In trials with Tc alone, no chain of bonds joined the silica to the hafnia in 8 of 11 cells. The shift of such a cell is that of two separate faces with the oxide between them, and not of a bonded gate stack.", "check_against_measurements": "This method missed its check: for six elements, differences between mean shifts were 0.32 V off, where 0.25 was allowed and predicting no change gives 0.44. That supports a large change's direction, and not its size. The other quantities are unchecked. No measured shift was compared for Mo. No measured shift was compared for Tc.", "limits": "There is no silicon channel, gate metal or fixed charge, and the layer was put at the interface by hand. The potentials have no explicit long-range electrostatics. PET-MAD's energies favour large dipoles more than r²SCAN's do, so it probably exaggerates differences between layers. The slab's free faces can set its gap. The melt's height is fixed by an assumed volume for each oxide, which the added thickness mostly repeats.", "note": "This is one small glass. Its step scatters from glass to glass by 0.6 to 1.2 V, depending on the layer, so only the mean of many is a prediction. A state's shares are as the DFT code divides it among the atoms, and another division would give other shares.", "zero_of_the_shifts": "The blank only adds HfO₂ to HfO₂, which should shift nothing, yet its vacuum step lies 0.26 ± 0.05 V from that of the stack with no layer, for an unknown cause. So the zero of these shifts is unsure by about that much, and those from the blank were mostly more negative than the measured ones.", "r2SCAN": {"vacuum_step_hafnia_less_silica_eV": -1.526, "slab_gap_eV": 2.061, "highest_filled_state_shares": {"O": 0.95, "Si": 0.0, "Hf": 0.05, "Mo": 0.0, "Tc": 0.0}, "lowest_empty_state_shares": {"O": 0.48, "Si": 0.0, "Hf": 0.03, "Mo": 0.02, "Tc": 0.47}, "threshold_shift_V": -0.067, "largest_force_left_eV_per_angstrom": 0.098, "dopants": {"Mo": {"effective_coordination_number": 3.97, "oxygen_bond_angstrom": 1.803, "share_of_its_oxygens_on_Si": 0.04, "share_of_its_oxygens_on_Hf": 0.58}, "Tc": {"effective_coordination_number": 3.93, "oxygen_bond_angstrom": 1.71, "share_of_its_oxygens_on_Si": 0.0, "share_of_its_oxygens_on_Hf": 0.5}}, "Si_O_Si_bridges": 47, "oxygens_on_one_Si": 2, "O_O_bonds": 0}, "structure_from_the_learned_potentials": {"cell_angstrom": [10.5, 10.5, 31.0], "elements": "O O O Si O O Si O O Si Si Si O O Si Si O Si O Si O Si Si Si O O Si O Si O O O Si Si O O Si O O Si O O Si O O O O O O O O O O Si O Si Si O O Si O O O O O O O O Si O O O O O O O Hf Hf Hf Hf Hf Hf O Hf O Hf O O O O Hf O Hf O O O Hf O O Hf O O O O O O Hf Hf O O O O Hf Hf O O O O O O O O O O Hf O O O O O Hf Hf Hf Hf O Hf O Hf O O O O O Hf Mo Tc O O Tc O O O O O O O O O Mo O O Mo O O O Mo Mo O O Mo O O O O O O O", "tags": "100100001000001110111101111100100010100001000010111100110001100001110101211222212111111212221122221122111111212121212111212221212211222212121221111111111111111111111111111111111", "positions_angstrom": [[0.694, 8.333, 14.596], [1.394, 6.51, 7.312], [8.62, 4.161, 5.055], [0.679, 6.398, 10.853], [8.257, 10.079, 8.594], [5.277, 7.773, 5.526], [3.845, 8.242, 6.094], [9.301, 0.424, 6.493], [4.906, 8.202, 10.109], [4.896, 7.31, 8.805], [1.675, 0.043, 8.68], [8.517, 4.153, 8.182], [9.757, 8.275, 7.226], [2.667, 0.768, 7.643], [7.777, 10.326, 10.106], [7.053, 2.488, 10.978], [5.69, 2.216, 11.852], [6.628, 7.547, 6.38], [4.486, 5.862, 9.484], [2.564, 0.007, 11.766], [3.983, 9.691, 11.966], [8.014, 8.145, 12.048], [4.367, 3.67, 6.097], [5.357, 9.222, 11.256], [8.127, 1.251, 10.838], [10.175, 5.179, 11.27], [8.558, 5.143, 11.072], [2.186, 5.879, 10.672], [2.022, 5.938, 5.929], [6.277, 7.185, 7.947], [8.444, 9.006, 10.749], [3.202, 4.806, 5.963], [3.911, 0.792, 6.632], [8.727, 9.536, 7.144], [6.503, 2.727, 9.439], [3.847, 7.892, 7.698], [0.327, 8.653, 13.07], [3.892, 2.138, 5.674], [4.679, 3.568, 7.687], [0.535, 7.675, 8.032], [0.061, 2.708, 6.223], [7.825, 3.786, 11.615], [7.195, 4.681, 5.725], [7.486, 8.92, 6.312], [1.434, 8.998, 8.276], [0.747, 5.16, 5.212], [10.463, 0.507, 18.634], [3.81, 9.864, 5.852], [0.128, 7.068, 9.483], [6.161, 10.316, 10.355], [6.448, 8.6, 12.317], [3.027, 1.54, 12.136], [7.202, 4.192, 7.263], [10.064, 4.243, 5.874], [8.005, 6.535, 11.734], [3.733, 5.505, 10.889], [5.148, 2.332, 8.615], [7.341, 6.294, 5.664], [0.371, 0.977, 8.479], [4.141, 2.414, 11.337], [2.138, 10.499, 10.21], [2.702, 7.331, 5.34], [9.688, 4.899, 7.326], [8.979, 2.593, 8.299], [5.714, 4.137, 5.247], [3.778, 3.975, 11.365], [4.063, 1.999, 9.768], [8.274, 5.051, 9.484], [9.943, 1.676, 7.348], [3.307, 7.821, 14.128], [5.21, 1.019, 7.628], [1.283, 9.938, 12.609], [10.015, 0.834, 25.945], [1.713, 5.749, 15.918], [9.717, 3.138, 15.916], [1.266, 3.227, 23.93], [3.018, 4.644, 24.411], [1.266, 1.982, 25.517], [8.272, 7.226, 25.52], [1.038, 3.166, 21.901], [6.518, 4.645, 24.41], [8.164, 3.012, 21.777], [6.639, 8.23, 17.521], [6.31, 0.658, 20.822], [10.023, 9.596, 22.316], [2.105, 7.684, 15.785], [1.252, 4.163, 20.146], [8.277, 8.476, 23.938], [2.784, 5.586, 18.365], [1.268, 5.755, 24.13], [10.019, 9.89, 24.423], [1.269, 8.476, 23.937], [5.078, 7.019, 18.06], [6.075, 6.836, 14.476], [10.022, 8.522, 25.9], [3.017, 8.524, 25.893], [8.267, 1.979, 25.515], [3.016, 3.277, 25.886], [4.312, 1.539, 21.114], [4.713, 8.206, 21.733], [10.016, 3.275, 25.891], [4.767, 0.506, 24.127], [1.434, 8.918, 17.273], [8.34, 9.041, 20.363], [6.552, 1.827, 22.432], [10.482, 4.842, 17.966], [2.935, 5.591, 20.476], [6.36, 4.243, 18.862], [4.769, 5.759, 24.122], [4.812, 9.653, 20.339], [6.515, 3.276, 25.881], [6.64, 4.433, 22.321], [3.015, 9.892, 24.42], [2.94, 0.154, 20.564], [3.022, 6.082, 25.939], [3.21, 0.862, 18.529], [8.269, 0.502, 24.131], [9.986, 4.391, 22.279], [1.024, 6.545, 20.403], [3.002, 4.211, 22.166], [3.017, 0.836, 25.942], [4.644, 4.469, 20.108], [1.265, 0.504, 24.132], [4.765, 3.232, 23.927], [6.517, 9.893, 24.419], [6.567, 9.624, 22.28], [6.519, 6.082, 25.938], [6.489, 2.808, 20.246], [8.273, 3.227, 23.929], [8.27, 5.755, 24.127], [10.115, 0.379, 20.749], [5.027, 3.308, 21.795], [4.766, 1.982, 25.511], [4.77, 7.228, 25.517], [10.018, 6.08, 25.943], [10.019, 4.642, 24.415], [8.607, 0.702, 16.634], [1.269, 7.227, 25.522], [1.261, 9.394, 20.376], [6.52, 8.524, 25.891], [3.064, 9.577, 22.286], [4.768, 8.481, 23.935], [6.515, 0.836, 25.94], [1.113, 8.038, 21.815], [4.5, 6.452, 14.034], [4.597, 0.208, 17.692], [4.335, 7.126, 19.929], [3.971, 6.933, 16.349], [8.27, 2.339, 16.154], [8.713, 4.244, 19.964], [8.265, 1.123, 20.496], [8.332, 6.156, 16.488], [1.467, 1.457, 20.862], [9.167, 8.643, 13.095], [0.608, 0.581, 15.864], [4.236, 9.021, 17.652], [0.728, 7.483, 12.033], [6.037, 0.666, 18.537], [8.219, 7.322, 17.68], [4.677, 0.789, 16.131], [6.666, 7.189, 21.716], [3.162, 4.88, 16.73], [2.976, 7.037, 21.993], [9.926, 1.906, 22.092], [9.261, 8.701, 17.015], [10.217, 5.214, 19.565], [8.134, 8.182, 21.868], [9.583, 7.164, 21.976], [7.309, 3.176, 17.414], [0.052, 10.108, 17.116], [4.023, 4.897, 14.8], [6.847, 6.165, 18.831], [7.429, 2.336, 14.703], [4.451, 6.246, 12.175], [9.309, 6.852, 19.129], [2.836, 3.233, 16.781], [5.047, 4.929, 17.441]]}, "structure_after_r2SCAN": {"cell_angstrom": [10.5, 10.5, 31.0], "elements": "O O O Si O O Si O O Si Si Si O O Si Si O Si O Si O Si Si Si O O Si O Si O O O Si Si O O Si O O Si O O Si O O O O O O O O O O Si O Si Si O O Si O O O O O O O O Si O O O O O O O Hf Hf Hf Hf Hf Hf O Hf O Hf O O O O Hf O Hf O O O Hf O O Hf O O O O O O Hf Hf O O O O Hf Hf O O O O O O O O O O Hf O O O O O Hf Hf Hf Hf O Hf O Hf O O O O O Hf Mo Tc O O Tc O O O O O O O O O Mo O O Mo O O O Mo Mo O O Mo O O O O O O O", "tags": "100100001000001110111101111100100010100001000010111100110001100001110101211222212111111212221122221122111111212121212111212221212211222212121221111111111111111111111111111111111", "positions_angstrom": [[0.763, 8.315, 14.578], [1.394, 6.51, 7.312], [8.62, 4.161, 5.055], [0.686, 6.398, 10.849], [8.257, 10.079, 8.594], [5.277, 7.773, 5.526], [3.845, 8.242, 6.094], [9.301, 0.424, 6.493], [4.925, 8.21, 10.104], [4.896, 7.31, 8.805], [1.675, 0.043, 8.68], [8.517, 4.153, 8.182], [9.757, 8.275, 7.226], [2.667, 0.768, 7.643], [7.8, 10.353, 10.106], [7.053, 2.51, 10.974], [5.697, 2.227, 11.852], [6.628, 7.547, 6.38], [4.492, 5.867, 9.49], [2.577, 0.015, 11.76], [4.0, 9.708, 11.943], [8.04, 8.17, 12.052], [4.367, 3.67, 6.097], [5.376, 9.237, 11.242], [8.136, 1.283, 10.835], [10.184, 5.178, 11.265], [8.567, 5.161, 11.066], [2.2, 5.894, 10.692], [2.022, 5.938, 5.929], [6.277, 7.185, 7.947], [8.489, 9.061, 10.781], [3.202, 4.806, 5.963], [3.911, 0.792, 6.632], [8.727, 9.536, 7.144], [6.501, 2.74, 9.437], [3.847, 7.892, 7.698], [0.347, 8.656, 13.062], [3.892, 2.138, 5.674], [4.679, 3.568, 7.687], [0.535, 7.675, 8.032], [0.061, 2.708, 6.223], [7.814, 3.816, 11.612], [7.195, 4.681, 5.725], [7.486, 8.92, 6.312], [1.434, 8.998, 8.276], [0.747, 5.16, 5.212], [10.658, 0.534, 18.537], [3.81, 9.864, 5.852], [0.133, 7.063, 9.481], [6.184, 10.327, 10.347], [6.468, 8.618, 12.305], [3.037, 1.543, 12.141], [7.202, 4.192, 7.263], [10.064, 4.243, 5.874], [8.032, 6.567, 11.716], [3.744, 5.505, 10.894], [5.148, 2.332, 8.615], [7.341, 6.294, 5.664], [0.371, 0.977, 8.479], [4.148, 2.415, 11.336], [2.137, 10.503, 10.211], [2.702, 7.331, 5.34], [9.688, 4.899, 7.326], [8.979, 2.593, 8.299], [5.714, 4.137, 5.247], [3.779, 3.974, 11.357], [4.071, 1.992, 9.772], [8.279, 5.058, 9.48], [9.943, 1.676, 7.348], [3.424, 7.858, 14.073], [5.21, 1.019, 7.628], [1.299, 9.941, 12.609], [10.211, 0.78, 25.835], [1.851, 5.747, 15.845], [9.648, 3.064, 15.514], [1.461, 3.173, 23.819], [3.214, 4.591, 24.3], [1.461, 1.928, 25.407], [8.467, 7.173, 25.41], [1.239, 3.126, 21.793], [6.713, 4.592, 24.299], [8.349, 2.968, 21.664], [6.827, 8.115, 17.29], [6.5, 0.62, 20.706], [10.201, 9.541, 22.198], [2.229, 7.696, 15.705], [1.461, 4.11, 20.027], [8.473, 8.422, 23.827], [2.988, 5.629, 18.262], [1.463, 5.701, 24.02], [10.214, 9.837, 24.313], [1.465, 8.422, 23.826], [5.265, 6.974, 17.931], [6.214, 6.847, 14.392], [10.217, 8.469, 25.789], [3.213, 8.471, 25.783], [8.462, 1.926, 25.405], [3.211, 3.223, 25.775], [4.501, 1.501, 20.987], [4.928, 8.167, 21.619], [10.212, 3.222, 25.78], [4.962, 0.452, 24.016], [1.65, 8.994, 17.169], [8.539, 8.933, 20.234], [6.737, 1.781, 22.316], [10.646, 4.673, 17.873], [3.136, 5.568, 20.359], [6.541, 4.218, 18.772], [4.964, 5.705, 24.012], [5.009, 9.613, 20.217], [6.71, 3.222, 25.771], [6.83, 4.38, 22.207], [3.211, 9.839, 24.309], [3.135, 0.109, 20.473], [3.218, 6.028, 25.828], [3.365, 0.834, 18.43], [8.465, 0.449, 24.02], [10.191, 4.349, 22.156], [1.211, 6.492, 20.292], [3.193, 4.171, 22.06], [3.212, 0.782, 25.831], [4.839, 4.437, 20.008], [1.46, 0.45, 24.022], [4.96, 3.179, 23.816], [6.712, 9.84, 24.308], [6.768, 9.578, 22.159], [6.714, 6.029, 25.827], [6.676, 2.758, 20.131], [8.468, 3.173, 23.818], [8.465, 5.702, 24.016], [10.305, 0.341, 20.651], [5.208, 3.262, 21.689], [4.961, 1.928, 25.401], [4.966, 7.175, 25.406], [10.213, 6.027, 25.832], [10.214, 4.588, 24.304], [8.742, 0.662, 16.566], [1.464, 7.174, 25.411], [1.449, 9.346, 20.267], [6.715, 8.471, 25.78], [3.269, 9.54, 22.176], [4.964, 8.427, 23.824], [6.71, 0.782, 25.829], [1.295, 7.986, 21.7], [4.617, 6.464, 14.04], [4.74, 0.207, 17.57], [4.574, 7.089, 19.817], [4.132, 6.916, 16.208], [8.281, 2.235, 15.989], [8.875, 4.19, 19.866], [8.45, 1.054, 20.376], [8.616, 6.139, 16.338], [1.669, 1.401, 20.796], [9.187, 8.649, 13.124], [0.723, 0.631, 15.766], [4.465, 9.009, 17.502], [0.722, 7.488, 12.024], [6.19, 0.67, 18.388], [8.426, 7.274, 17.548], [4.763, 0.836, 16.026], [6.855, 7.133, 21.635], [3.301, 4.862, 16.623], [3.176, 7.007, 21.867], [10.111, 1.867, 21.975], [9.47, 8.686, 16.981], [10.403, 5.126, 19.456], [8.33, 8.12, 21.763], [9.782, 7.106, 21.885], [7.453, 3.138, 17.29], [0.223, 10.135, 17.022], [4.202, 4.855, 14.769], [7.061, 6.137, 18.7], [7.268, 2.066, 14.665], [4.478, 6.223, 12.187], [9.539, 6.75, 18.978], [2.953, 3.226, 16.74], [5.223, 4.911, 17.351]]}, "run_times": ["melt and quench of 2 cells with the learned potential PET-MAD, 64 runs (177 atoms): 2,484 to 8,202 s each on 4 vCPUs (AMD EPYC, Intel Xeon).", "r²SCAN relaxation, 128 runs (177 atoms): 149 to 1,150 s each on 16 vCPUs (AMD EPYC, Intel Xeon).", "HSE06 single point, 4 runs (177 atoms): 838 to 1,922 s each on 16 vCPUs (AMD EPYC, Intel Xeon)."]}